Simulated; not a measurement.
{"formula": "Cs3Rb2CeF9", "space_group": "P-3m1", "property": "effective masses", "method": {"name": "r²SCAN without spin–orbit coupling or phonons, as the bare bands' conductivity masses, averaged over each edge's carriers at 300 K", "program": "The DFT code and BoltzTraP2 26.3.1"}, "notes": ["A carrier's mass is the harmonic mean over directions.", "The distance to the next band is the least at one k-point, among the states within 0.1 eV of the edge.", "A density-of-states mass gives the effective density of states at 300 K, and can lie under the conductivity mass where a band isn't parabolic.", "Values are capped at 50 mₑ. A heavier mass is only rough, and the interpolation's noise can make it far too light.", "The remaining notes are on the crystal's structure and ground state.", "The gap of a halide in r²SCAN is typically 25 to 35% too narrow, by our tests."], "caution": "Some of these results are doubtful; see the notes after them.", "values": {"electron_mass_mₑ": "over 50", "electron_masses_by_direction_mₑ": {"in the ab plane": "over 50", "along c": "over 50"}, "electron_density_of_states_mass_mₑ": 34, "effective_density_of_conduction_states_at_300_K_per_cm3": 5.1e+21, "conduction_bottom_at": "A", "distance_to_the_next_conduction_band_eV": 0.24, "hole_mass_mₑ": "over 50", "hole_masses_by_direction_mₑ": {"in the ab plane": 38, "along c": "over 50"}, "hole_density_of_states_mass_mₑ": 39, "effective_density_of_valence_states_at_300_K_per_cm3": 6.2e+21, "valence_top_at": "A", "distance_to_the_next_valence_band_eV": 0.0}, "structure": {"cell": {"a": 7.083, "c": 8.752}, "sites": [["Cs", "1a", 0, 0, 0], ["Cs", "2d", "1/3", "2/3", 0.2299], ["Rb", "2d", "1/3", "2/3", 0.8042], ["Ce", "1b", 0, 0, 0.5], ["F", "3e", 0.5, 0, 0], ["F", "6i", 0.1395, 0.8605, 0.6505]], "relaxed_in": "r²SCAN", "starting_structure": "a calculated one from the Alexandria database"}, "ground_state": {"method": "r²SCAN", "program": "dft", "energy_above_hull_meV_per_atom": 59, "magnetic_order": "none"}, "notes_on_the_results": {"notes": ["Electrons, whose edge lies at A: over 100000 mₑ in the ab plane and 19000 along c, with a harmonic mean of 52000. Their density-of-states mass, with all bands and valleys, is 34.4 mₑ. At the edge's own wavevector, the next band lies 0.25 eV higher. Among the states within 0.1 eV of the edge, that vertical distance falls to about 0.24 eV.", "Holes, whose edge lies at A: 37.6 mₑ in the ab plane and 780 along c, with a harmonic mean of 55. Their density-of-states mass, with all bands and valleys, is 39.2 mₑ. At the edge's own wavevector, the next band lies 0.01 eV lower. Among the states within 0.1 eV of the edge, that vertical distance falls to zero.", "With spin–orbit coupling the valence top is at Γ, so the holes' masses may differ from these.", "The gap of these bands, 1.91 eV, is well under HSE06's with spin–orbit coupling, 3.73, so their edges may be other states than the real ones, or have other shapes.", "The conduction band may be cerium's 4f, which r²SCAN misplaces.", "A check of the slopes at some points suggests that the interpolation makes the electrons about 10% too light.", "A check of the slopes at some points suggests that the interpolation makes the holes about 12% too heavy."], "on_the_method": {"known_error": "We have no test on bands as narrow as its electrons' and holes', whose masses depend strongly on the functional, and whose real carriers often hop as small polarons."}}, "run_times": {"this_property": ["r²SCAN single point with band energies, 2 runs (15 atoms, 36 k-points): 7 s (bands at 2 k-points) and 22 s (bands at 24 k-points) on 4 vCPUs.", "r²SCAN single point with band energies, 3 runs (15 atoms, 36 k-points): from 16 s (bands at 77 k-points) to 25 s (bands at 320 k-points) on 16 vCPUs (Intel Xeon), summing to 57 s.", "BoltzTraP2, band interpolation and Boltzmann transport (15 atoms, 13 bands, 69 irreducible k-points): 6 s on 4 vCPUs (AMD EPYC).", "Together these used 18 vCPU-minutes."]}}